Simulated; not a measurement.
{"formula": "BaClF", "space_group": "P4/nmm", "property": "phonon spectrum", "method": {"name": "harmonic phonons by finite displacements in r²SCAN", "program": "The DFT code for the forces and phonopy 4.13 for the interpolation, with our own scripts for the force constants and sums", "known_error": "In our tests of r²SCAN on insulators without moments, the highest optical frequency at Γ, without any longitudinal shift, was typically 1.3% from the measured one (91 crystals) and the entropy at 298 K 1.2% (62), with nine in ten within about 6 and 4%, but one soft polar mode was 30% too low."}, "notes": ["The force constants are from frozen waves at 15 distinct wavevectors, on a superlattice that is at least 22 Å across.", "The LO–TO splitting is from Born charges and ε∞ found by perturbation theory with r²SCAN.", "The optical frequencies at Γ are without the shift of the longitudinal modes.", "The sums over the modes are given whether or not the crystal survives to each temperature, and leave out anharmonicity and thermal expansion.", "An instability between the calculated wavevectors could be missed, as could a weak one to a uniform strain.", "The Debye temperature is that of a Debye spectrum with the same mean frequency, and can lie far from the usual one, which rests on the sound waves.", "The dispersion's lines are in the reciprocal axes of the conventional cell, and run from Γ up to the wave that doubles the primitive cell. A point with * is interpolated, which is least sure for the lowest branches, and can make a real mode imaginary. At ζ = 0 the longitudinal modes have their shift for that direction.", "The remaining notes are on the crystal's structure and ground state.", "The gap of a halide in r²SCAN is typically 25 to 35% too narrow, by our tests."], "values": {"has_imaginary_modes": false, "highest_frequency_cm-1": 337, "optical_frequencies_at_gamma_cm-1": [82, 82, 122, 122, 130, 132, 141, 141, 162, 206, 206, 215, 247, 247, 284], "highest_longitudinal_frequency_at_gamma_cm-1": 337, "frequencies_at_zone_boundary_cm-1": {"Z": [36, 36, 73, 73, 74, 95, 120, 120, 142, 142, 163, 198, 206, 206, 215, 247, 247, 337], "R": [63, 63, 74, 74, 113, 113, 126, 126, 144, 144, 159, 159, 227, 227, 232, 232, 264, 264], "X": [73, 73, 82, 82, 123, 123, 127, 127, 128, 128, 155, 155, 227, 227, 230, 230, 268, 268], "A": [76, 76, 92, 92, 113, 113, 135, 135, 145, 145, 146, 146, 192, 192, 219, 219, 287, 287], "M": [83, 83, 88, 88, 111, 111, 132, 132, 144, 144, 152, 152, 192, 192, 219, 219, 291, 291]}, "dispersion_cm-1": {"(ζ, 0, 0)": {"ζ = 0": [0, 0, 0, 82, 82, 122, 130, 132, 141, 141, 149, 162, 206, 215, 247, 247, 284, 290], "ζ = 1/8*": [21, 22, 38, 82, 92, 123, 127, 130, 140, 142, 146, 163, 207, 215, 245, 246, 281, 288], "ζ = 1/4": [42, 42, 72, 82, 111, 118, 124, 128, 136, 139, 144, 164, 212, 217, 241, 244, 273, 283], "ζ = 3/8*": [60, 63, 80, 91, 114, 123, 125, 129, 131, 131, 147, 161, 219, 222, 235, 239, 267, 275], "ζ = 1/2": [73, 73, 82, 82, 123, 123, 127, 127, 128, 128, 155, 155, 227, 227, 230, 230, 268, 268]}, "(ζ, ζ, 0)": {"ζ = 0": [0, 0, 0, 82, 82, 122, 130, 132, 141, 141, 149, 162, 206, 215, 247, 247, 284, 290], "ζ = 1/8*": [30, 31, 52, 91, 91, 120, 124, 127, 140, 142, 146, 165, 204, 216, 240, 248, 279, 288], "ζ = 1/4": [56, 59, 86, 102, 110, 116, 119, 119, 136, 139, 147, 167, 200, 217, 223, 243, 276, 288], "ζ = 3/8*": [75, 80, 86, 95, 112, 115, 126, 128, 138, 141, 150, 160, 195, 202, 218, 227, 285, 289], "ζ = 1/2": [83, 83, 88, 88, 111, 111, 132, 132, 144, 144, 152, 152, 192, 192, 219, 219, 291, 291]}, "(0, 0, ζ)": {"ζ = 0": [0, 0, 0, 82, 82, 122, 122, 130, 141, 141, 162, 190, 206, 206, 215, 247, 247, 337], "ζ = 1/8*": [12, 12, 22, 81, 81, 122, 122, 127, 141, 141, 162, 192, 206, 206, 215, 247, 247, 336], "ζ = 1/4*": [24, 24, 43, 78, 78, 117, 121, 121, 142, 142, 162, 195, 205, 205, 215, 247, 247, 336], "ζ = 3/8*": [32, 32, 62, 74, 74, 104, 120, 120, 142, 142, 163, 197, 206, 206, 215, 247, 247, 337], "ζ = 1/2": [36, 36, 73, 73, 74, 95, 120, 120, 142, 142, 163, 198, 206, 206, 215, 247, 247, 337]}}, "density_of_states": {"bin_width_cm-1": 20, "percent_of_modes": [0, 1, 4, 10, 8, 10, 20, 11, 4, 2, 9, 8, 4, 5, 4, 0, 0]}, "mean_frequency_cm-1": 155, "mean_frequency_by_element_cm-1": {"Ba": 100, "Cl": 137, "F": 229}, "debye_temperature_of_the_mean_frequency_K": 298, "widest_gap_cm-1": 0, "zero_point_energy_meV_per_atom": 28.9, "vibrational_free_energy_meV_per_atom": {"50 K": 28, "100 K": 24, "200 K": 3, "298 K": -29, "600 K": -169, "1000 K": -416}, "vibrational_entropy_J_per_K_mol_atoms": {"50 K": 4.1, "100 K": 12.7, "200 K": 26.4, "298 K": 35.6, "600 K": 52.5, "1000 K": 65.2}, "isochoric_heat_capacity_J_per_K_mol_atoms": {"50 K": 8.2, "100 K": 16.7, "200 K": 22.2, "298 K": 23.6, "600 K": 24.6, "1000 K": 24.8}, "isochoric_specific_heat_at_298_K_J_per_g_K": 0.37, "mean_on_site_force_constant_N_per_m": {"Ba": 96, "Cl": 42, "F": 61}, "rms_displacement_along_one_axis_at_298_K_Å": {"Ba": 0.099, "Cl": 0.123, "F": 0.114}, "rms_displacement_along_one_axis_at_0_K_Å": {"Ba": 0.038, "Cl": 0.061, "F": 0.066}, "rms_displacement_by_axis_at_298_K_Å": {"Ba": {"c": 0.104, "perpendicular to c": 0.095}, "Cl": {"c": 0.121, "perpendicular to c": 0.124}, "F": {"c": 0.117, "perpendicular to c": 0.113}}}, "structure": {"origin_choice": 2, "cell": {"a": 4.405, "c": 7.24}, "sites": [["Ba", "2c", 0.25, 0.25, 0.2039], ["Cl", "2c", 0.25, 0.25, 0.6495], ["F", "2a", 0.75, 0.25, 0]], "relaxed_in": "r²SCAN", "starting_structure": "a measured one from the Crystallography Open Database"}, "ground_state": {"method": "r²SCAN", "program": "dft", "energy_above_hull_meV_per_atom": 0, "magnetic_order": "none"}, "notes_on_the_results": {"notes": ["The zone's boundary is listed only where a wave doubles the cell. The softest mode there has 81% of its kinetic energy on Ba and 11% on F, and moves the atoms mostly perpendicular to c.", "The spectrum has no gap wider than 6 cm⁻¹."]}, "run_times": {"this_property": ["r²SCAN single point, 38 runs: from 6 s (6 atoms, 64 k-points) to 31 s (24 atoms, 16 k-points) on 4 vCPUs (AMD EPYC), summing to 12 min.", "r²SCAN single point, 21 runs (48 atoms, 8 k-points): 14 to 19 s each on 16 vCPUs (AMD EPYC), summing to 5.6 min.", "r²SCAN DFPT permittivity and Born charges with their ground state (6 atoms, 64 k-points, further k-points of its own for the field's response): 13 s on 4 vCPUs (AMD EPYC).", "phonopy, phonon spectrum and thermal properties from given force constants (6 atoms): 2 s on 4 vCPUs (Intel Xeon).", "phonopy, phonon density of states from given force constants (6 atoms): 2 s on 4 vCPUs (Intel Xeon).", "phonopy, phonon dispersion from given force constants (6 atoms): 1 s on 4 vCPUs (Intel Xeon).", "Together these used 2.3 vCPU-hours."]}}